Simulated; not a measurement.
{"formula": "Ca5MgZn6", "space_group": "Immm", "property": "plasma frequency and Fermi velocity", "method": {"name": "r²SCAN", "program": "The DFT code and BoltzTraP2 26.3.1", "known_error": "In our tests on 28 metals, its plasma frequencies missed the measured ones by 13% in the median and were mostly too high, most of all in the magnets Fe and FeSn, at 1.7 and 2.6 times the measured."}, "notes": ["BoltzTraP2 interpolated the bands from 2236 irreducible k-points. The sums over the Fermi surface are at 300 K, without spin–orbit coupling. The plasma frequency is Drude's, unscreened. All electrons are taken to have one mean free path λ, which isn't calculated. Correlations that make electrons heavier are left out."], "structure": {"cell": {"a": 5.033, "b": 7.203, "c": 15.263}, "sites": [["Ca", "2a", 0, 0, 0], ["Ca", "4i", 0, 0, 0.3264], ["Ca", "4j", 0.5, 0, 0.1647], ["Mg", "2d", 0.5, 0, 0.5], ["Zn", "4h", 0, 0.2225, 0.5], ["Zn", "8l", 0, 0.2694, 0.1567]], "relaxed_in": "r²SCAN", "starting_structure": "a calculated one from the Alexandria database"}, "values": {"plasma_frequency_eV": 4.77, "rms_fermi_velocity_1e5_m_per_s": 5.74, "resistivity_times_mean_free_path_1e-16_ohm_m2": 13.4, "lowest_plasma_frequency_eV": 4.21, "highest_plasma_frequency_eV": 5.34, "resistivity_times_mean_free_path_along_best_axis_1e-16_ohm_m2": 10.6, "resistivity_times_mean_free_path_along_worst_axis_1e-16_ohm_m2": 16.7}, "ground_state": {"method": "r²SCAN", "program": "dft", "energy_above_hull_meV_per_atom": 66, "magnetic_order": "none"}, "notes_on_the_results": {"notes": ["The plasma frequency is 5.34 eV along b, 4.69 along c and 4.21 along a, with a root mean square of 4.77. On their own k-mesh, these sums have 0.61 states per eV and atom at the Fermi level.", "The resistivity times λ is 10.6 × 10⁻¹⁶ Ω m² along b, 14.5 along c and 16.7 along a, with a harmonic mean of 13.4."]}, "run_times": {"this_property": ["r²SCAN single point with band energies, 9 runs (12 atoms, 160 k-points): from 8 s (bands at 50 k-points) to 84 s (bands at 2,236 k-points) on 16 vCPUs (AMD EPYC), summing to 4.6 min.", "BoltzTraP2, band interpolation and Boltzmann transport, 5 runs (12 atoms, 7 bands): from 6 s (50 irreducible k-points) to 35 s (2,236 irreducible k-points) on 4 vCPUs (AMD EPYC), summing to 68 s.", "Together these used 79 vCPU-minutes."]}}